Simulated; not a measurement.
{"film": "amorphous In–Ga–Zn oxide (In:Ga:Zn = 3:1:2)", "defect": "a doubly ionised oxygen vacancy", "series": "Oxygen vacancies in whole cells of amorphous In–Ga–Zn oxides, from film to film", "method": "Plane-wave PAW DFT in our DFT code, at the one k-point (¼, ¼, ¼) and at the film's own fixed lattice. r²SCAN found the structures, with the middle of a smooth cutoff at 330 eV in the searches and then at 540 eV. HSE06, DD-PBE0 and HISS are single points at those structures, at 510 eV. DD-PBE0 has 1/ε∞ = 0.26 of exact exchange, by the film's calculated ε∞, and HISS is a double range-separated hybrid. An even number of electrons was relaxed without spin, and then tested for a lower magnetic state in r²SCAN, but not in the hybrids. \"HSE06, relaxed\" has each structure converged again in HSE06. The search alone was at the k-point (½, ½, ½). A site is named by the metals about its O in the perfect film. A vacancy's site is the O's place that is left over when all O are matched to those by the least movement. The vacancy was relaxed at every O, and again with each near O halfway into it. Further starts came from a learned potential, which relaxed nine hard shakes at every O, and annealed the 16 lowest sites for 16 ps at up to 900 K. The neutral vacancy was relaxed at every O and about the lowest ionised forms, with metals drawn together, but had no anneal of its own, which may raise the level. A neutral form counts only if it keeps its electrons, though one that gives them to the conduction band may lie lower. A minimum or a hop wasn't kept if its atoms that move over 0.5 Å (16 or more, for a neutral form) form a chain across the cell, and so join their own images. A glass can relax for good when it's disturbed. So at low or limiting minima the defect was undone and the film relaxed, and any gain of over 0.05 eV was added back there, and at each minimum that is nearer to that film than to the first. That test can miss a gain, so a low site may still owe some of its depth to one. It can also find a gain that a form hadn't taken, which puts that form too high. A vacancy's O was put back in its own place and in other holes, 24 of them for the lowest sites. A minimum's chain across the cell was counted from the first film. But once the search had ended, up to two refused minima of charge +2 were tested further, if they lay over 0.05 eV under the lowest and had no chain as counted from a film that had relaxed for good. Each was kept if it stayed that low after more tests for a gain, and also after allowing for its change against plain vacancies in a cell four times as large. A gain that those tests found was also added back at any kept minimum that is nearer to its film than to every earlier one. The table's energies are r²SCAN single points at 540 eV on the search's structures. An O's lowest minimum may also be one that the search for hops came upon, and the low sites were searched hardest. The cell's lowest were relaxed again at 540 eV. A linear fit of ours, of the hybrids' energies to interatomic distances, then picked any further minima of charge +2 that a hybrid might put under the lowest, and up to three of those were converged too. One was passed over if it lay in another relaxed film, or if its own or a neighbour's undoing showed a gain in r²SCAN, or by that fit one of over half its depth in a hybrid. No value is the fit's. A formation energy has the Fermi level at the same method's conduction edge, with the atoms at rest, counts O from ½O₂ and H from ½H₂, and has Kumagai and Oba's correction for a charge's images, as the mean over the cell's converged structures at that charge. The level is the Fermi level at which the lowest forms that were found at the two charges tie, wherever they lie in the cell. It's counted from that edge, so one in the gap is negative. Lengths, charges and harmonic wavenumbers are r²SCAN's. In, Ga and Zn count as bonded to O within 2.65, 2.35 and 2.5 Å, and to H within 2.45, 2.2 and 2.25. A bond to O is broken or made if it passes that by 0.15 Å on both sides.", "film's_making": "The film is modelled by 7 cubic, periodic and stoichiometric cells of 168 atoms, with no surface and no hydrogen of their own. A learned potential cooled each from a melt, at 10 K/ps from 1,900 to 700 K, at no pressure. 1 more of this film's cells was dropped for beginning to crystallise. r²SCAN relaxed the cells to zero pressure, though a cube keeps a shear stress of about 1 GPa, and aged them: it put a vacancy (neutral, and +2) or a proton at each O, or a hydride beside each metal atom, relaxed, undid that and relaxed again, and kept any form that was over 0.04 eV lower with no O–O or metal–metal bond. A wider search can still find lower ones. A sputtered or ALD film isn't made so, and its structure may differ.", "known_errors": "In six cells of different compositions, r²SCAN's search for the ionised vacancy went on with more starts at every O, about 65% more hops and a longer anneal at 1,000 K, which lowered the lowest site in two, by 0.05 and 0.15 eV (2 and 10% of the long-range barrier). None of those cells was of lowered density. A minimum that is nearer to several relaxed films than to the first takes the greatest of their gains, which may be too much. At the search's own sites every method takes r²SCAN's gain, which the lowest has in about a third of the cells. Some of a site's depth in a hybrid may be a gain of the film's that r²SCAN lacks. The remaining tests were of defects at single sites in such films. Forms in five compositions were relaxed again in cells eight times as large, in r²SCAN at the lower cutoff and with no new search. Some bare vacancies then gave their electrons to the band, and fell by 0.4 to 1.5 eV (30% of r²SCAN's gap or more), so the small cell can hold forms that a film wouldn't. They were all three neutral ones whose filled level lay within 0.3 eV of the conduction edge, three of 13 from there to 0.7, and seven of nine at +1 within 0.6, but none of 13 deeper forms. With electrons kept at the defect, 39 levels moved by 0.05 eV (root mean square; 4% of that gap), and 81 formation energies by 0.06, but 20 others, in which more than five atoms move over 0.5 Å, by 0.18 (15%). At the same structures, 16 r²SCAN levels differed in VASP by 0.04 eV, and 40 formation energies by 0.07 (root mean squares; 3 and 5% of the gap). From each method's conduction edge, 29 levels lay on average 0.57 eV higher in r²SCAN than in the RPA with G₀W₀'s edge, and 0.40 higher in HSE06 (19 and 14% of G₀W₀'s gap). DD-PBE0's and HISS's differed from the RPA's by 2 and 5% of it (root mean squares), though their gaps are 17% wider.", "lab_check": "We found no measured thermodynamic level or formation energy of this defect in an amorphous film, so those and their trends with composition are unchecked. In crystalline ZnO, each method makes the vacancy deep, with no stable +1 charge, as is observed. Its filled level's depth there was 32% (1.0 eV) less than its absorption peak's energy in HSE06, which misses our bar of 0.8 eV, and 9 to 11% less in DD-PBE0 and HISS. With no bar set, 53 neutral vacancies' filled levels in amorphous InGaZnO₄ were compared with the mean optical depths of states in two sorts of transistor, which were put down to vacancies only by comparison with DFT. On average HSE06's were 17 and 31% too shallow, DD-PBE0's 36 and 13% too deep, and HISS's within 15%. HSE06's gap of amorphous InGaZnO₄ is 21% under measured ones, and DD-PBE0's and HISS's are 8 to 9% over.", "cell": {"name": "cell 4", "atoms": "In36 Ga12 Zn24 O96", "side_Å": 12.93, "film's_density_g/cm³": 6.19, "defects_per_cm³": "5e+20"}, "table_in_r²SCAN": {"columns": "the O that was taken out and its metals; after a plain relaxation, the O whose place is vacant, the furthest move of an atom in Å and the energy; and the energy of the lowest minimum that was found with the first O's place vacant. Energies are in eV, over the table's lowest.", "rows": ["72 In2GaZn 72 0.6 1.17 0.97", "73 In2GaZn 157 2.9 0.83 none", "74 In2Ga 74 1.4 0.76 0.76", "75 In2Zn 75 0.8 1.25 1.02", "76 In2Ga 94 1.5 2.10 3.02", "77 In3Zn 77 1.1 1.74 1.39", "78 In2Ga 78 0.6 2.79 2.79", "79 Ga2Zn 79 0.8 1.63 0.84", "80 In2Ga 80 1.2 2.00 2.00", "81 GaZn3 81 0.6 2.83 1.32", "82 In3Zn 82 0.8 1.88 1.62", "83 InGaZn 83 0.8 1.22 0.53", "84 In3Zn 84 0.6 1.45 1.11", "85 In2Ga 85 0.4 1.45 1.37", "86 InGaZn2 86 1.1 0.98 0.96", "87 In4 87 1.1 1.40 1.40", "88 In2Zn 88 1.0 1.35 1.35", "89 In3 89 0.6 1.24 0.97", "90 In2Zn2 90 0.9 0.34 0.34", "91 In2GaZn 95 2.2 1.52 2.37", "92 In3 92 0.9 1.98 1.52", "93 In2Zn2 93 1.1 1.23 1.12", "94 In3Zn 94 0.8 1.69 1.69", "95 In3Ga 95 0.4 1.58 1.52", "96 In3 96 0.5 1.27 1.20", "97 In3 97 1.2 1.70 1.70", "98 In2Zn2 98 1.1 1.58 1.58", "99 InZn3 99 1.9 1.69 1.69", "100 In2Zn 100 1.0 2.05 2.05", "101 Ga2Zn 101 1.2 0.64 0.00", "102 InZn3 102 1.5 1.96 1.96", "103 In3Zn 103 0.7 0.95 0.95", "105 InZn3 105 0.9 1.40 1.40", "106 In2Ga 143 1.7 2.11 1.99", "107 In3Ga 87 1.9 1.40 2.84", "108 In2Ga 108 0.8 1.51 1.07", "109 In3Zn 109 0.6 0.82 0.82", "110 In2GaZn 110 0.8 2.21 0.91", "111 GaZn2 111 1.6 1.36 1.02", "112 InGaZn 112 1.3 1.98 1.98", "113 In2Ga 101 1.5 1.29 1.29", "114 In3Zn 114 0.5 1.76 1.76", "115 In2Zn 115 1.0 0.87 0.54", "116 GaZn3 116 1.3 1.90 1.52", "117 In2Ga 117 1.0 1.88 1.82", "118 Ga2Zn 118 0.9 2.27 1.90", "119 GaZn3 119 0.9 2.40 2.38", "120 In4 120 0.4 1.84 1.84", "121 InZn3 94 2.2 1.69 none", "122 In3 122 1.2 1.25 1.19", "123 In3Ga 155 1.7 1.48 1.44", "124 In3Zn 124 0.9 2.51 1.90", "125 In2Zn2 125 0.9 1.26 1.10", "126 In4 126 0.7 2.02 2.02", "127 In2Zn2 127 1.1 1.86 1.86", "128 In3Zn 128 1.2 1.84 1.50", "129 In2Zn2 110 1.5 1.31 1.33", "130 In4 130 0.8 1.31 1.27", "131 In2Zn2 131 1.0 1.13 1.08", "132 InGa2 132 1.2 1.95 1.95", "133 In2GaZn 133 0.8 1.45 1.35", "134 InGaZn2 134 1.5 2.00 2.00", "135 InGaZn 135 1.2 1.14 1.07", "136 InZn3 136 1.1 1.65 1.49", "137 In3Ga 137 0.6 0.79 0.74", "138 In4 138 1.4 1.75 1.69", "140 In3Zn 140 0.8 1.52 1.07", "141 In3Zn 141 1.2 1.00 0.87", "142 In3Ga 142 0.7 1.17 0.98", "143 In2Zn 143 0.4 1.05 0.89", "144 InGa2 111 1.6 1.38 1.60", "145 In3 145 1.1 1.15 1.15", "146 In4 146 0.5 1.92 1.29", "147 InGaZn 147 1.0 0.73 0.49", "149 In2Zn2 161 2.3 0.90 1.43", "150 In2Zn2 150 0.8 2.51 2.51", "151 In3Zn 151 1.3 1.76 1.76", "152 In3Zn 152 0.7 2.36 2.33", "153 In3Zn 122 2.0 1.25 2.29", "154 In3Ga 154 0.6 2.57 2.38", "155 In3Zn 155 1.3 1.48 1.48", "156 In2GaZn 156 1.0 1.93 1.85", "157 InZn4 157 1.0 0.34 0.34", "158 In2Zn2 158 1.2 1.23 1.08", "159 InGa2Zn 159 1.0 1.12 1.12", "160 In3 160 1.2 1.13 1.13", "161 In3Zn 161 0.5 0.90 0.81", "162 InGa2Zn 162 0.9 2.29 2.29", "163 In2Zn2 163 0.9 1.39 0.89", "164 InGaZn2 164 1.4 1.62 1.62", "165 InGaZn 165 0.8 2.23 2.23", "166 InZn2 166 1.0 1.42 0.48", "167 Ga2Zn 85 1.4 1.39 1.38"], "after_a_plain_relaxation": {"mean_eV": 1.55, "standard_deviation_eV": 0.51, "mean_by_metals_eV": {"In2Zn": "1.31 at 5 sites", "In3": "1.39 at 7 sites", "In2Zn2": "1.41 at 12 sites", "InGaZn": "1.46 at 5 sites", "Ga2Zn": "1.48 at 4 sites", "In2GaZn": "1.52 at 6 sites", "In3Ga": "1.55 at 7 sites", "In3Zn": "1.56 at 16 sites", "InGaZn2": "1.60 at 4 sites", "InZn3": "1.68 at 5 sites", "In4": "1.71 at 6 sites", "In2Ga": "1.76 at 9 sites", "GaZn3": "2.38 at 3 sites"}}}, "cell's_gap_eV": {"r²SCAN": 1.07, "HSE06": 2.15, "DD-PBE0": 2.94, "HISS": 3.04, "HSE06, relaxed": 2.22}, "lowest_at_charge_+2": [{"site": "O 101 (Ga2Zn)", "its_metals_in_the_perfect_film_(and_how_many_O_each_has)": "Ga at 1.88 Å (4 O), Zn at 1.94 Å (4 O), Ga at 2.07 Å (5 O)", "film's_change": {"furthest_move": "O by 2.10 Å", "move_over_0.5_Å": "8 O, 5 Zn, 2 In and 1 Ga", "bonds_broken": "6 In–O and 5 Zn–O", "bonds_made": "4 In–O, 3 Ga–O and 6 Zn–O"}, "formation_energy_eV": {"r²SCAN": 1.37, "HSE06": 1.25, "DD-PBE0": 1.94, "HISS": 2.02, "HSE06, relaxed": 1.36}, "notes": ["Here or in a minimum beside it the film itself has relaxed for good, for which 0.30 eV, from the search, was added to every method's energy."]}, {"site": "O 101 (Ga2Zn)", "its_metals_in_the_perfect_film_(and_how_many_O_each_has)": "Ga at 1.88 Å (4 O), Zn at 1.94 Å (4 O), Ga at 2.07 Å (5 O)", "film's_change": {"furthest_move": "O by 1.76 Å", "move_over_0.5_Å": "9 O, 1 In, 1 Ga and 3 Zn", "bonds_broken": "4 In–O and 3 Zn–O", "bonds_made": "3 In–O, 4 Ga–O and 3 Zn–O"}, "atoms_within_3.5_Å_xyz": "O 0.82 1.72 -0.65; O -1.12 -0.36 -1.94; Ga 0.26 0.86 -2.18; Ga -0.66 -2.03 -1.34; Zn -2.52 -0.41 1.04; O -1.89 -2.05 0.04; O 0.84 -1.91 1.90; O 1.09 -2.54 -1.29; Zn 2.67 1.64 0.04; Ga 1.85 -0.48 2.49; O 3.03 0.00 1.15; Ga -0.19 3.26 -0.37", "formation_energy_eV": {"r²SCAN": 1.61, "HSE06": 1.63, "DD-PBE0": 2.32, "HISS": 2.5, "HSE06, relaxed": 1.71}, "notes": ["Here or in a minimum beside it the film itself has relaxed for good, for which 0.30 eV, from the search, was added to every method's energy."]}], "lowest_at_charge_0,_from_216_starts": [{"site": "O 161 (In3Zn)", "trapped_electrons": {"of_the_highest_filled_level": "In with 3 O has 19% (and gains 0.71 e), In with 4 O has 12% (and gains 0.46 e)", "closest_of_those_metals": "In–In at 2.77 Å, against 3.14 in the perfect film"}, "film's_change": {"furthest_move": "In by 1.51 Å", "move_over_0.5_Å": "1 In, 2 O and 1 Zn", "bonds_broken": "4 In–O", "bonds_made": "4 In–O, 1 Ga–O and 1 Zn–O"}, "atoms_within_3.5_Å_xyz": "In 1.56 -0.41 0.82; In 0.05 1.90 0.57; In -1.57 -0.13 -1.68; O -0.68 1.78 -1.51; O -2.05 -0.55 1.69; O 1.94 -1.86 -0.57; Zn -1.22 -2.31 0.86; O 0.41 -1.93 2.01; O -1.64 -2.14 -1.01; O -0.11 -1.31 -2.88; O -0.01 1.56 2.83; O -1.86 2.74 0.97; In 0.48 -2.98 -1.67", "formation_energy_eV": {"r²SCAN": 2.14}, "notes": ["Here or in a minimum beside it the film itself has relaxed for good, for which 0.18 eV, from the search, was added to every method's energy."]}, {"site": "O 143 (In2Zn)", "trapped_electrons": {"of_the_highest_filled_level": "In with 4 O has 23% (and gains 0.66 e), In with 4 O has 14% (and gains 0.38 e)", "closest_of_those_metals": "In–In at 2.90 Å, against 3.53 in the perfect film"}, "film's_change": {"furthest_move": "In by 0.51 Å", "move_over_0.5_Å": "1 In"}, "formation_energy_eV": {"r²SCAN": 2.27, "HSE06": 2.0, "DD-PBE0": 2.03, "HISS": 2.39, "HSE06, relaxed": 2.0}}], "level_(+2/0)_from_the_conduction_edge_eV": {"r²SCAN": 0.38, "HSE06": 0.28, "DD-PBE0": -0.05, "HSE06, relaxed": 0.23}, "methods_agree_on_its_sign": false, "notes": ["In the search, the defect was undone at 70 minima of charge +2, and gains of up to 0.30 eV were added back at 41 of all 719."], "run_times": ["rough r²SCAN relaxations of a search, in our DFT code, 88 runs (167 to 168 atoms): 65 to 637 s each on 8 vCPUs (AMD EPYC).", "relaxations with a learned potential, and not DFT, 2 runs (167 atoms): 71 to 95 s each on one shared H100.", "anneals by molecular dynamics, and relaxations with a learned potential, and not DFT, 2 runs (167 atoms): 296 to 388 s each on one shared H100.", "r²SCAN single points at the search's sites, with the search for lower states, in our DFT code, 6 runs (167 atoms): 39 to 112 s each on one H200.", "r²SCAN single points at the search's sites, with the search for lower states, in our DFT code (167 atoms): 96 s on one H100.", "rough r²SCAN relaxations of a search, in our DFT code, 27 runs (167 atoms): 28 to 68 s each on one H200.", "r²SCAN relaxation and single point, in our DFT code, 6 runs (167 atoms): 13 to 23 s each on one H200.", "single points in HSE06, DD-PBE0, HISS, with the search for lower states, in our DFT code, 14 runs (167 to 168 atoms): 37 to 54 s each on one H200.", "HSE06 relaxation and single point, in our DFT code, 7 runs (167 to 168 atoms): 21 to 31 s each on one H200.", "r²SCAN relaxation and single point, in our DFT code, 3 runs (167 to 168 atoms): 179 to 408 s each on 8 vCPUs (AMD EPYC, Intel Xeon).", "single points in r²SCAN, HSE06, DD-PBE0, HISS, with the search for lower states, in our DFT code (168 atoms): 129 s on one H200.", "single points in HSE06, with the search for lower states, in our DFT code (168 atoms): 40 s on one H200.", "the whole cell's rough r²SCAN force constants, by finite differences, in our DFT code, 10 runs (167 atoms): 123 to 183 s each on one H200.", "r²SCAN saddle search and single point, in our DFT code, 7 runs (167 atoms): 13 to 17 s each on one H200.", "HSE06 saddle search and single point, in our DFT code, 6 runs (167 atoms): 31 to 65 s each on one H200.", "the molecule O₂ in each method, in our DFT code (2 atoms): 46 s on one H200.", "single points in HSE06, DD-PBE0, HISS, with the search for lower states, in our DFT code, 2 runs (167 atoms): 40 s each on one H100.", "HSE06 relaxation and single point, in our DFT code, 2 runs (167 atoms): 23 to 27 s each on one H100.", "the whole cell's rough r²SCAN force constants, by finite differences, in our DFT code, 2 runs (167 atoms): 140 to 142 s each on one H100."]}